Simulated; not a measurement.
{"layers_of": "CH3O", "formula": "CH3O", "series": "Only the coverage changes.", "face": "Cu(111)", "about": "Part of a network of reactions for the thermal atomic layer deposition of Cu on itself. The slab was cut from the crystal at rev-vdW-DF2's lattice (a = 3.608 Å), and is 6.2 Å thick, with its lowest 50% of atoms held. In rev-vdW-DF2's tests of this slab with Cl, CO and an adatom, a finer k-mesh than the energies' moved an energy of adsorption by up to 0.02 eV (1.4%), a wider cell (where the site was the same) by 0.03 eV (2.2%), and more held layers by 0.04 eV (3.0%), where the percentages are of those energies' mean size.", "method": "Plane-wave PAW DFT in our DFT code. rev-vdW-DF2 made the structures and vibrations, from starts that learned potentials proposed, and r²SCAN+rVV10, optB88-vdW and RPBE are single points on those structures. optB88-vdW is close kin to rev-vdW-DF2, so their agreement shows little. RPBE has no dispersion, so it binds large fragments too weakly, to the slab and to each other. A star marks what is adsorbed. Energies are electronic, with no zero-point energy unless they say so. PET-MAD ran with D3 dispersion. The slab is Cu64, with its lowest 32 atoms held, in a cell of 0.90 nm² by 25 Å, with a dipole correction. Its k-mesh is 2×2 shifted for structures and 4×4 shifted for energies, which are extrapolated from a Gaussian smearing of 0.2 eV. Each energy had a search for lower electronic states. rev-vdW-DF2's also tested for a magnet, and the other methods have spin only where it found one. Each layer is the lowest that was found with every copy whole and touching the slab, and with no atom of the slab over about 1.8 Å from its site. It has to repeat with the cell, so an order that doesn't fit is missed. Copies may not come within bonding distance, of about 1.25 single bonds, except by metal, Si or B atoms, or as bare P. Nothing here tests a layer against breaking up, or against a compound of the film.", "known_errors": ["Against 9 binding energies of H, O and small molecules on Ru, Rh and Ir, derived from measurements, the mean absolute error was 0.33 eV (29% of the mean size) in rev-vdW-DF2, 0.49 (43%) in r²SCAN+rVV10, 0.33 (29%) in optB88-vdW and 0.29 (25%) in RPBE. In rev-vdW-DF2, all of them were too strong. RPBE's error is mostly that of NH₃ and two alkanes, which it binds too weakly or not at all. In rev-vdW-DF2, 7 differences between them of over 0.2 eV (0.61 on average) were 25% off, and 100% had the right sign. So rev-vdW-DF2 missed our pass mark (0.2 eV and 25%, with differences under 50% off and 85% right in sign). Trends between faces are barely tested. No measured case had a halogen, a precursor or a large ligand, or was on Mo or a compound.", "Against the 7 densest layers seen in vacuum on Ru and Rh, the mean absolute error was 0.10 of a layer (17% of the mean size) in rev-vdW-DF2, 0.14 (23%) in r²SCAN+rVV10, 0.10 (17%) in optB88-vdW and 0.08 (14%) in RPBE. Ours end where one more molecule binds by under 30 kT, partly at assumed temperatures, and Cl's and Br's were 56% and 31% too dense in rev-vdW-DF2, though slow sticking may limit the measured ones. Against 2 measured falls of binding with coverage on Ru, the mean absolute error was 0.18 eV (41% of the mean size) in rev-vdW-DF2, 0.15 (34%) in r²SCAN+rVV10, 0.18 (40%) in optB88-vdW and 0.07 (16%) in RPBE. So rev-vdW-DF2 met our pass mark (20% in the layers, and 0.2 eV and 50% in the falls). No measured case was of a large ligand, or on Mo or a compound.", "For 42 random fragments and faces, a search twice as long from another seed differed by 0.010 eV a copy on average over 216 counts (4% of their mean change with coverage), and 0.24 at worst, where no atom of the slab had moved by over 0.8 Å. Where one had, it was 0.037 eV a copy on average over 69 counts (11% of their mean change with coverage), and 0.23 at worst.", "In 54 random cases with no spin in the narrower cells, VASP's r²SCAN+rVV10 gave the changes in a copy's mean energy with coverage within 0.011 eV of this program's on average (2.4% of their mean size), and 0.05 eV at worst."], "search": "At each count the learned potential PET-MAD began 64 to 112 relaxations, of ordered and random arrangements and of changes to the lowest. Another learned potential also ranked the lowest, with short anneals. DFT relaxed up to 4 of each count, and a lower one may exist.", "reaction": "CH4(g) + H2O(g) → CH3O* + 1.5 H2(g)", "how_to_read": "A further copy's energy is the mean for those added since the row before. Structures have z from the clean slab's highest atom, and leave out H. Distances between copies leave out H. Only the last listed copy vibrates, with everything else still, and it needn't be a typical one.", "clean_face_in_rev-vdW-DF2": {"sides_Å": [[10.2, 0.0], [-5.1, 8.84]], "repeats_of_its_smallest_cell": 16, "work_function_eV": 5.02, "highest_atoms_Å": "Cu -0.03 1.49 -2.06; Cu -1.30 3.70 -2.06; Cu -2.58 5.91 -2.06; Cu -3.85 8.12 -2.06; Cu 2.52 1.49 -2.06; Cu 1.25 3.70 -2.06; Cu -0.03 5.91 -2.06; Cu -1.30 8.12 -2.06; Cu 5.08 1.49 -2.06; Cu 3.80 3.70 -2.06; Cu 2.52 5.91 -2.06; Cu 1.25 8.12 -2.06; Cu 7.63 1.49 -2.06; Cu 6.35 3.70 -2.06; Cu 5.07 5.91 -2.06; Cu 3.80 8.12 -2.06; Cu 1.24 0.75 0.00; Cu -0.03 2.96 0.00; Cu -1.31 5.17 0.00; Cu -2.58 7.38 0.00; Cu 3.80 0.75 0.00; Cu 2.52 2.96 0.00; Cu 1.24 5.17 0.00; Cu -0.03 7.38 0.00; Cu 6.35 0.75 0.00; Cu 5.07 2.96 0.00; Cu 3.80 5.17 0.00; Cu 2.52 7.38 0.00; Cu 8.90 0.75 0.00; Cu 7.62 2.96 0.00; Cu 6.35 5.17 0.00; Cu 5.07 7.38 0.00"}, "layers": [{"copies": 1, "per_nm²": 1.1, "each_further_copy_eV": {"rev-vdW-DF2": 0.9, "r²SCAN+rVV10": 0.75, "optB88-vdW": 0.8, "RPBE": 1.69, "range": "0.94 eV, 91% of their mean size (0.15 eV without RPBE)", "signs": "agree"}, "in_rev-vdW-DF2": {"copies_by_their_bonds": {"O to 3 Cu": 1}, "bonds_to_the_slab_Å": {"O–Cu": "2.02 to 2.03"}, "mean_bader_charge_e": -0.56, "work_function_eV": 4.55, "largest_move_of_a_slab_atom_Å": 0.1, "the_last_copy's_wavenumbers_cm-1": "86 94 136 268 278 283 990 1128 1130 1410 1437 1437 2914 2986 2988", "structure_Å": "C 1.27 2.22 2.76; O 1.25 2.22 1.32"}}, {"copies": 3, "per_nm²": 3.3, "each_further_copy_eV": {"rev-vdW-DF2": 0.96, "r²SCAN+rVV10": 0.84, "optB88-vdW": 0.85, "RPBE": 1.75, "range": "0.91 eV, 83% of their mean size (0.12 eV without RPBE)", "signs": "agree"}, "mean_of_all_copies_eV": {"rev-vdW-DF2": 0.94, "r²SCAN+rVV10": 0.81, "optB88-vdW": 0.84, "RPBE": 1.73}, "in_rev-vdW-DF2": {"copies_by_their_bonds": {"O to 3 Cu": 3}, "bonds_to_the_slab_Å": {"O–Cu": "2.03 to 2.05"}, "to_the_nearest_other_copy_Å": "3.84 to 3.89", "mean_bader_charge_e": -0.58, "work_function_eV": 3.91, "largest_move_of_a_slab_atom_Å": 0.11, "the_last_copy's_wavenumbers_cm-1": "83 100 156 232 260 267 1001 1122 1127 1405 1433 1438 2894 2962 2963", "structure_Å": "C 5.12 0.07 2.76; O 5.10 -0.01 1.34; C -3.74 6.66 2.77; O -3.84 6.64 1.35; C 2.50 5.87 2.80; O 2.54 5.94 1.38"}}, {"copies": 4, "per_nm²": 4.4, "each_further_copy_eV": {"rev-vdW-DF2": 1.0, "r²SCAN+rVV10": 0.89, "optB88-vdW": 0.87, "RPBE": 1.78, "range": "0.91 eV, 80% of their mean size (0.13 eV without RPBE)", "signs": "agree"}, "mean_of_all_copies_eV": {"rev-vdW-DF2": 0.96, "r²SCAN+rVV10": 0.83, "optB88-vdW": 0.85, "RPBE": 1.74}, "in_rev-vdW-DF2": {"copies_by_their_bonds": {"O to 3 Cu": 4}, "bonds_to_the_slab_Å": {"O–Cu": "2.03 to 2.06"}, "to_the_nearest_other_copy_Å": "3.87 to 3.92", "mean_bader_charge_e": -0.58, "work_function_eV": 3.68, "largest_move_of_a_slab_atom_Å": 0.1, "the_last_copy's_wavenumbers_cm-1": "91 98 168 236 247 258 1005 1123 1124 1404 1435 1437 2883 2949 2950", "structure_Å": "C 1.20 2.12 2.78; O 1.27 2.21 1.36; C 5.09 0.09 2.78; O 5.09 -0.01 1.36; C -3.72 6.62 2.78; O -3.83 6.65 1.36; C 2.52 5.89 2.82; O 2.52 5.90 1.40"}}, {"copies": 5, "per_nm²": 5.5, "each_further_copy_eV": {"rev-vdW-DF2": 1.12, "r²SCAN+rVV10": 1.03, "optB88-vdW": 0.99, "RPBE": 1.96, "range": "0.97 eV, 76% of their mean size (0.13 eV without RPBE)", "signs": "agree"}, "mean_of_all_copies_eV": {"rev-vdW-DF2": 0.99, "r²SCAN+rVV10": 0.87, "optB88-vdW": 0.88, "RPBE": 1.79}, "in_rev-vdW-DF2": {"copies_by_their_bonds": {"O to 3 Cu": 5}, "bonds_to_the_slab_Å": {"O–Cu": "2.02 to 2.13"}, "to_the_nearest_other_copy_Å": "3.31 to 3.90", "mean_bader_charge_e": -0.59, "work_function_eV": 3.54, "largest_move_of_a_slab_atom_Å": 0.1, "the_last_copy's_wavenumbers_cm-1": "94 106 183 209 259 274 1009 1120 1125 1404 1430 1439 2883 2946 2949", "structure_Å": "C 5.04 4.32 2.79; O 5.10 4.42 1.38; C 5.07 8.74 2.77; O 5.10 8.82 1.35; C 1.59 6.52 2.81; O 1.43 6.54 1.40; C -1.27 3.69 2.82; O -1.28 3.69 1.40; C -1.42 8.37 2.85; O -1.44 8.20 1.44"}}, {"copies": 6, "per_nm²": 6.7, "each_further_copy_eV": {"rev-vdW-DF2": 1.16, "r²SCAN+rVV10": 1.04, "optB88-vdW": 1.01, "RPBE": 2.14, "range": "1.13 eV, 84% of their mean size (0.15 eV without RPBE)", "signs": "agree"}, "mean_of_all_copies_eV": {"rev-vdW-DF2": 1.02, "r²SCAN+rVV10": 0.9, "optB88-vdW": 0.9, "RPBE": 1.84}, "in_rev-vdW-DF2": {"copies_by_their_bonds": {"O to 3 Cu": 6}, "bonds_to_the_slab_Å": {"O–Cu": "2.01 to 2.17"}, "to_the_nearest_other_copy_Å": "3.31 to 3.32", "mean_bader_charge_e": -0.59, "work_function_eV": 3.48, "largest_move_of_a_slab_atom_Å": 0.1, "the_last_copy's_wavenumbers_cm-1": "107 133 199 218 253 268 1008 1120 1123 1404 1434 1442 2880 2940 2957", "structure_Å": "C -3.98 6.46 2.80; O -3.95 6.54 1.39; C 6.61 2.16 2.80; O 6.51 2.15 1.38; C 3.46 3.91 2.85; O 3.63 3.80 1.44; C -0.90 8.31 2.85; O -1.09 8.21 1.45; C -0.08 4.63 2.80; O -0.02 4.56 1.38; C -0.01 1.05 2.85; O -0.01 1.25 1.44"}}, {"copies": 7, "per_nm²": 7.8, "each_further_copy_eV": {"rev-vdW-DF2": 1.33, "r²SCAN+rVV10": 1.19, "optB88-vdW": 1.17, "RPBE": 2.43, "range": "1.26 eV, 82% of their mean size (0.16 eV without RPBE)", "signs": "agree"}, "mean_of_all_copies_eV": {"rev-vdW-DF2": 1.06, "r²SCAN+rVV10": 0.94, "optB88-vdW": 0.94, "RPBE": 1.93}, "in_rev-vdW-DF2": {"copies_by_their_bonds": {"O to 3 Cu": 6, "O to 2 Cu": 1}, "bonds_to_the_slab_Å": {"O–Cu": "1.96 to 2.21"}, "to_the_nearest_other_copy_Å": "3.03 to 3.32", "mean_bader_charge_e": -0.59, "work_function_eV": 3.56, "largest_move_of_a_slab_atom_Å": 0.11, "the_last_copy_is_bonded": "O to 3 Cu", "the_last_copy's_wavenumbers_cm-1": "126 149 173 197 275 291 1003 1117 1123 1401 1431 1442 2894 2951 2987", "structure_Å": "C -0.52 8.69 2.80; O -0.97 8.31 1.51; C 3.49 7.90 2.84; O 3.65 8.19 1.46; C -3.52 6.55 2.79; O -3.75 6.50 1.39; C 7.14 2.34 2.75; O 6.63 2.15 1.44; C 1.17 1.74 2.81; O 1.25 1.96 1.41; C 3.97 3.89 2.87; O 3.85 3.87 1.46; C 0.00 5.04 2.79; O -0.02 4.71 1.41"}}, {"copies": 8, "per_nm²": 8.9, "each_further_copy_eV": {"rev-vdW-DF2": 1.85, "r²SCAN+rVV10": 1.63, "optB88-vdW": 1.72, "RPBE": 3.33, "range": "1.70 eV, 80% of their mean size (0.22 eV without RPBE)", "signs": "agree"}, "mean_of_all_copies_eV": {"rev-vdW-DF2": 1.16, "r²SCAN+rVV10": 1.02, "optB88-vdW": 1.03, "RPBE": 2.1}, "in_rev-vdW-DF2": {"copies_by_their_bonds": {"O to 2 Cu": 4, "O to 3 Cu": 4}, "bonds_to_the_slab_Å": {"O–Cu": "1.96 to 2.21"}, "to_the_nearest_other_copy_Å": "2.97 to 3.18", "mean_bader_charge_e": -0.58, "work_function_eV": 3.82, "largest_move_of_a_slab_atom_Å": 0.11, "the_last_copy_is_bonded": "O to 2 Cu", "the_last_copy's_wavenumbers_cm-1": "164 198 216 265 298 369 1004 1122 1130 1411 1437 1450 2913 2967 3022", "structure_Å": "C 3.39 6.36 2.77; O 2.69 6.19 1.55; C -4.20 8.68 2.72; O -4.85 8.67 1.46; C 5.87 4.25 2.73; O 5.25 4.24 1.44; C 5.52 -0.31 2.79; O 5.20 -0.20 1.41; C 0.60 4.03 2.77; O 0.16 4.20 1.42; C 8.31 1.59 2.80; O 7.78 1.67 1.48; C 3.41 2.13 2.75; O 2.75 1.83 1.53; C -1.78 6.16 2.79; O -2.38 6.14 1.50"}}, {"copies": 9, "per_nm²": 10.0, "each_further_copy_eV": {"rev-vdW-DF2": 2.4, "r²SCAN+rVV10": 2.21, "optB88-vdW": 2.26, "RPBE": 3.85, "range": "1.64 eV, 61% of their mean size (0.19 eV without RPBE)", "signs": "agree"}, "mean_of_all_copies_eV": {"rev-vdW-DF2": 1.3, "r²SCAN+rVV10": 1.16, "optB88-vdW": 1.17, "RPBE": 2.3}, "in_rev-vdW-DF2": {"copies_by_their_bonds": {"O to 3 Cu": 4, "O to 2 Cu": 4, "O to 1 Cu": 1}, "bonds_to_the_slab_Å": {"O–Cu": "1.90 to 2.23"}, "to_the_nearest_other_copy_Å": "2.86 to 2.96", "mean_bader_charge_e": -0.57, "work_function_eV": 4.0, "largest_move_of_a_slab_atom_Å": 0.18, "the_last_copy_is_bonded": "O to 3 Cu", "the_last_copy's_wavenumbers_cm-1": "255 262 276 330 335 382 1006 1103 1105 1380 1450 1456 2987 3054 3068", "structure_Å": "C -0.77 7.40 2.82; O -1.09 7.86 1.51; C 4.19 4.85 2.73; O 3.89 4.14 1.54; C 5.65 1.78 2.82; O 6.17 2.02 1.52; C -4.17 7.63 2.81; O -4.11 7.01 1.54; C 1.01 4.76 2.69; O 0.32 4.55 1.46; C 2.46 1.64 2.76; O 2.51 1.53 1.34; C 2.63 8.05 2.84; O 1.90 7.88 1.64; C 9.27 1.90 2.81; O 9.77 1.49 1.55; C -2.61 4.56 2.72; O -2.58 4.48 1.30"}}, {"copies": 10, "per_nm²": 11.1, "mean_of_all_copies_eV": {"rev-vdW-DF2": 1.62, "r²SCAN+rVV10": 1.5, "optB88-vdW": 1.48, "RPBE": 2.63}, "in_rev-vdW-DF2": {"copies_by_their_bonds": {"O to 3 Cu": 6, "O to 1 Cu": 2, "O to 2 Cu": 2}, "bonds_to_the_slab_Å": {"O–Cu": "1.92 to 2.17"}, "to_the_nearest_other_copy_Å": "2.68 to 2.93", "mean_bader_charge_e": -0.55, "work_function_eV": 4.5, "largest_move_of_a_slab_atom_Å": 0.92, "the_last_copy_is_bonded": "O to 3 Cu", "the_last_copy's_wavenumbers_cm-1": "225 242 261 289 327 410 989 1106 1129 1400 1438 1441 2951 3027 3054", "structure_Å": "C -0.75 6.56 2.81; O -1.10 6.92 1.48; C 4.68 3.74 4.03; O 4.45 3.73 2.67; C 4.94 0.94 2.75; O 5.16 1.26 1.37; C 4.30 6.40 2.66; O 3.87 6.39 1.30; C -3.41 7.87 2.71; O -3.94 8.04 1.41; C 1.52 4.83 2.52; O 0.62 4.47 1.45; C 1.76 2.07 2.79; O 2.26 1.82 1.48; C 2.09 7.92 3.94; O 1.92 8.08 2.57; C 8.91 1.45 2.68; O 8.98 1.94 1.34; C -2.74 4.12 2.73; O -2.70 4.47 1.35"}}, {"copies": 11, "per_nm²": 12.2, "mean_of_all_copies_eV": {"rev-vdW-DF2": 1.87, "r²SCAN+rVV10": 1.75, "optB88-vdW": 1.75, "RPBE": 2.94}, "in_rev-vdW-DF2": {"copies_by_their_bonds": {"O to 3 Cu": 8, "O to 1 Cu": 3}, "bonds_to_the_slab_Å": {"O–Cu": "1.90 to 2.07"}, "to_the_nearest_other_copy_Å": "2.62 to 2.84", "mean_bader_charge_e": -0.55, "work_function_eV": 4.57, "largest_move_of_a_slab_atom_Å": 0.59, "the_last_copy_is_bonded": "O to 3 Cu", "the_last_copy's_wavenumbers_cm-1": "296 301 338 342 390 566 1006 1093 1159 1374 1459 1494 3057 3139 3183", "structure_Å": "C 9.25 0.60 3.88; O 9.16 0.74 2.49; C 4.00 6.75 2.63; O 4.03 6.77 1.21; C 1.56 5.34 3.92; O 1.60 5.38 2.52; C 4.09 3.47 2.74; O 3.76 3.68 1.37; C -3.27 8.47 2.45; O -2.52 8.87 1.29; C 1.47 2.39 2.56; O 1.22 2.27 1.17; C 6.38 5.53 3.89; O 6.46 5.40 2.51; C -1.04 3.91 2.69; O -1.34 3.63 1.32; C 1.24 8.48 2.73; O 1.22 8.09 1.37; C 6.74 2.45 2.74; O 6.26 2.17 1.43; C -1.04 6.82 2.58; O -1.27 6.55 1.21"}}], "denser_layers": "The search stopped once further copies bound over 3.5 eV more weakly than a lone one on PET-MAD. Beyond 9 in the cell further copies bind over 3.5 eV more weakly than a lone one in rev-vdW-DF2, so those rows are forced packings. A real layer may saturate well before that, or take up more by rebuilding the face further.", "lower_structures": ["In rev-vdW-DF2, with 10 in the cell, a start in which one of the slab's atoms left its site ended 1.43 eV a cell lower, so that layer is at best metastable."], "whether_the_methods_agree_on_further_copies": {"margin_eV": 0.05, "on_each_member's_sign": {"agree": 8, "disagree": 0}, "on_each_pair's_order": {"agree": 26, "disagree": 0, "too_close_to_tell": 2}}, "doubts": ["Some of these results are doubtful; see the notes after them."], "notes_on_the_results": {"doubts": ["With 10 in the cell, atoms of the slab move by up to 0.9 Å, which the listed structures don't show. So those energies include a lifting of atoms or a rebuilding of the face, which wasn't searched for itself. They can lie several eV a cell above the lowest, so no further copy's energy is listed between such a row and the next."]}, "run_times": ["a search for a fragment's layers with the learned potential PET-MAD (119 atoms): 3,367 s on 16 vCPUs (AMD EPYC).", "anneals by molecular dynamics, and relaxations with a learned potential, and not DFT, 10 runs (69 to 119 atoms): 117 to 198 s each on one shared H100.", "relaxations with a learned potential, and not DFT, 10 runs (69 to 119 atoms): 1 to 7 s each on one shared H100.", "rev-vdW-DF2 relaxation of a slab in our DFT code, 40 runs (64 to 119 atoms): 33 to 433 s each on 16 vCPUs (AMD EPYC, Intel Xeon).", "rev-vdW-DF2 single point on a slab in our DFT code, with a search for lower electronic states, 10 runs (64 to 109 atoms): 22 to 1,675 s each on 16 vCPUs (AMD EPYC, Intel Xeon).", "r²SCAN+rVV10 single point on a slab in our DFT code, with a search for lower electronic states, 9 runs (64 to 109 atoms): 169 to 610 s each on 16 vCPUs (AMD EPYC, Intel Xeon).", "optB88-vdW single point on a slab in our DFT code, with a search for lower electronic states, 9 runs (64 to 109 atoms): 73 to 238 s each on 16 vCPUs (AMD EPYC, Intel Xeon).", "RPBE single point on a slab in our DFT code, with a search for lower electronic states, 9 runs (64 to 109 atoms): 50 to 165 s each on 16 vCPUs (AMD EPYC, Intel Xeon).", "rev-vdW-DF2 force constants of an adsorbate by finite differences in our DFT code, 10 runs (69 to 119 atoms): 429 to 1,452 s each on 16 vCPUs (AMD EPYC, Intel Xeon).", "rev-vdW-DF2 single point on a slab in our DFT code, with a search for lower electronic states, 2 runs (114 to 119 atoms): 215 to 220 s each on 32 vCPUs (AMD EPYC).", "r²SCAN+rVV10 single point on a slab in our DFT code, with a search for lower electronic states, 2 runs (114 to 119 atoms): 131 to 144 s each on 32 vCPUs (AMD EPYC).", "optB88-vdW single point on a slab in our DFT code, with a search for lower electronic states, 2 runs (114 to 119 atoms): 49 to 85 s each on 32 vCPUs (AMD EPYC, Intel Xeon).", "RPBE single point on a slab in our DFT code, with a search for lower electronic states, 2 runs (114 to 119 atoms): 39 to 70 s each on 32 vCPUs (AMD EPYC, Intel Xeon)."]}